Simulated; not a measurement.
{"series": "on α-cristobalite SiO₂(101) with 4.9 single silanols per nm²: first CoCp₂ binds at O–H and loses Cp as CpH; and in this step HY replaces the grafted group's Cp with Y, releasing CpH", "what_changes": "the molecule HY", "about": "These values are gathered from the members' own records, and the series may have further members that aren't given here. A pair of members is compared in the methods that have both. The methods disagree on it if two put it in opposite orders, each by more than any stated margin, and it's otherwise too close to tell if one is within that margin. Signs are counted likewise. A percentage is null where the mean size is within the margin. Agreement between methods doesn't show that they're right.", "quantities": [{"quantity": "the barrier from the lowest earlier minimum on the surface to the saddle, in eV", "methods_and_checks": ["Plane-wave PAW DFT on slabs in the DFT code, with no zero-point terms. A learned potential proposed the structures, r²SCAN+rVV10 converged them, and any other method is a single point on those. This sort of step missed our check against measurements. Against 4 measured apparent activation energies, of silanes with silica's OH and of water with Al–CH₃, with zero-point terms added, r²SCAN+rVV10 was off by 0.27 eV on average (31% of their mean size), and too low in 2. On the same structures the error was 0.26 eV (30%) in HSE06-D3(BJ), 0.28 eV (33%) in rev-vdW-DF2, 0.48 eV (56%) in RPBE. Of 5 differences over 0.3 eV between those cases, r²SCAN+rVV10 had the right sign in 3, and was off by 0.45 eV (55%) on average. One reference was measured in supercritical CO₂, and one is our slope through two measured rates. No barrier of a metal precursor, or on a nitride, was checked. As a rough test of energies, one molecule's ligand exchanges in r²SCAN+rVV10 released this share of a whole cycle's measured heat, which includes the film's condensation: 72% for Al₂O₃. RPBE has no dispersion term, so can put a state that dispersion binds, as it does a large adsorbed molecule, far too high. The methods' agreement is therefore also counted without it."], "members": [{"member": "HCOOH", "note": "Its own record lists a doubt. ", "r²SCAN+rVV10": 0.77, "HSE06-D3(BJ)": 0.43, "rev-vdW-DF2": 1.19, "RPBE": 0.86, "ωB97M-V": 0.71}, {"member": "H₂", "note": "Its own record lists a doubt. ", "r²SCAN+rVV10": 0.73, "rev-vdW-DF2": 0.68, "RPBE": 0.73}, {"member": "H₂O", "note": "Its own record lists a doubt. Its path was built on a form of the surface that lies above the prepared one, by 0.20 eV in r²SCAN+rVV10.", "r²SCAN+rVV10": 1.16, "HSE06-D3(BJ)": 0.86, "rev-vdW-DF2": 1.69, "RPBE": 1.34, "ωB97M-V": 1.11}, {"member": "H₂O₂", "note": "Its own record lists a doubt. Its path was built on a form of the surface that lies above the prepared one, by 0.20 eV in r²SCAN+rVV10.", "r²SCAN+rVV10": 0.89, "HSE06-D3(BJ)": 0.63, "rev-vdW-DF2": 1.45, "RPBE": 1.15, "ωB97M-V": 0.81}, {"member": "H₂S", "note": "Its own record lists a doubt. ", "r²SCAN+rVV10": 0.62, "HSE06-D3(BJ)": 0.98, "rev-vdW-DF2": 0.53, "RPBE": 0.58, "ωB97M-V": 1.16}, {"member": "MeOH", "note": "Its own record lists a doubt. Its path was built on a form of the surface that lies above the prepared one, by 0.20 eV in r²SCAN+rVV10.", "r²SCAN+rVV10": 1.0, "HSE06-D3(BJ)": 0.69, "rev-vdW-DF2": 1.61, "RPBE": 1.48, "ωB97M-V": 0.91}, {"member": "NH₃", "note": "Its own record lists a doubt. ", "r²SCAN+rVV10": 1.67, "HSE06-D3(BJ)": 1.93, "rev-vdW-DF2": 1.7, "RPBE": 1.85, "ωB97M-V": 2.04}, {"member": "N₂H₄", "note": "Its own record lists a doubt. ", "r²SCAN+rVV10": 1.54, "HSE06-D3(BJ)": 2.06, "rev-vdW-DF2": 1.34, "RPBE": 1.43, "ωB97M-V": 2.31}, {"member": "iPrOH", "note": "Its own record lists a doubt. Its path was built on a form of the surface that lies above the prepared one, by 0.20 eV in r²SCAN+rVV10. The program warned of one of its states in rev-vdW-DF2.", "r²SCAN+rVV10": 1.06, "HSE06-D3(BJ)": 1.1, "rev-vdW-DF2": 1.16, "RPBE": 1.43, "ωB97M-V": 1.24}]}, {"quantity": "the largest rise on the whole way from the reactants to the products, any desorption included, in eV", "methods_and_checks": ["Plane-wave PAW DFT on slabs in the DFT code, with no zero-point terms. A learned potential proposed the structures, r²SCAN+rVV10 converged them, and any other method is a single point on those. This sort of step missed our check against measurements. Against 4 measured apparent activation energies, of silanes with silica's OH and of water with Al–CH₃, with zero-point terms added, r²SCAN+rVV10 was off by 0.27 eV on average (31% of their mean size), and too low in 2. On the same structures the error was 0.26 eV (30%) in HSE06-D3(BJ), 0.28 eV (33%) in rev-vdW-DF2, 0.48 eV (56%) in RPBE. Of 5 differences over 0.3 eV between those cases, r²SCAN+rVV10 had the right sign in 3, and was off by 0.45 eV (55%) on average. One reference was measured in supercritical CO₂, and one is our slope through two measured rates. No barrier of a metal precursor, or on a nitride, was checked. As a rough test of energies, one molecule's ligand exchanges in r²SCAN+rVV10 released this share of a whole cycle's measured heat, which includes the film's condensation: 72% for Al₂O₃. RPBE has no dispersion term, so can put a state that dispersion binds, as it does a large adsorbed molecule, far too high. The methods' agreement is therefore also counted without it."], "members": [{"member": "HCOOH", "note": "Its own record lists a doubt. ", "r²SCAN+rVV10": 1.01, "HSE06-D3(BJ)": 0.43, "rev-vdW-DF2": 1.58, "RPBE": 0.86, "ωB97M-V": 0.71}, {"member": "H₂", "note": "Its own record lists a doubt. ", "r²SCAN+rVV10": 1.7, "HSE06-D3(BJ)": 1.31, "rev-vdW-DF2": 2.23, "RPBE": 1.36, "ωB97M-V": 1.33}, {"member": "H₂O", "note": "Its own record lists a doubt. Its path was built on a form of the surface that lies above the prepared one, by 0.20 eV in r²SCAN+rVV10.", "r²SCAN+rVV10": 1.82, "HSE06-D3(BJ)": 1.39, "rev-vdW-DF2": 2.12, "RPBE": 1.34, "ωB97M-V": 1.49}, {"member": "H₂O₂", "note": "Its own record lists a doubt. Its path was built on a form of the surface that lies above the prepared one, by 0.20 eV in r²SCAN+rVV10.", "r²SCAN+rVV10": 1.34, "HSE06-D3(BJ)": 0.98, "rev-vdW-DF2": 1.77, "RPBE": 1.15, "ωB97M-V": 1.02}, {"member": "H₂S", "note": "Its own record lists a doubt. ", "r²SCAN+rVV10": 1.23, "HSE06-D3(BJ)": 0.98, "rev-vdW-DF2": 1.77, "RPBE": 0.73, "ωB97M-V": 1.16}, {"member": "MeOH", "note": "Its own record lists a doubt. Its path was built on a form of the surface that lies above the prepared one, by 0.20 eV in r²SCAN+rVV10.", "r²SCAN+rVV10": 1.49, "HSE06-D3(BJ)": 1.03, "rev-vdW-DF2": 1.87, "RPBE": 1.48, "ωB97M-V": 1.18}, {"member": "NH₃", "note": "Its own record lists a doubt. ", "r²SCAN+rVV10": 2.56, "HSE06-D3(BJ)": 2.14, "rev-vdW-DF2": 2.89, "RPBE": 1.85, "ωB97M-V": 2.23}, {"member": "N₂H₄", "note": "Other bonds changed too, so its value isn't this step's."}, {"member": "iPrOH", "note": "Its own record lists a doubt. Its path was built on a form of the surface that lies above the prepared one, by 0.20 eV in r²SCAN+rVV10. The program warned of one of its states in rev-vdW-DF2.", "r²SCAN+rVV10": 1.47, "HSE06-D3(BJ)": 1.43, "rev-vdW-DF2": 1.44, "RPBE": 1.43, "ωB97M-V": 1.49}], "agreement": {"margin": 0.03, "all methods but RPBE": {"on_each_member's_sign": {"agree": 8, "disagree": 0}, "on_each_pair's_order": {"agree": 19, "disagree": 8, "too_close_to_tell": 1}}, "all methods": {"on_each_member's_sign": {"agree": 8, "disagree": 0}, "on_each_pair's_order": {"agree": 16, "disagree": 11, "too_close_to_tell": 1}}, "HSE06-D3(BJ) against r²SCAN+rVV10": {"on_each_member's_sign": {"agree": 8, "disagree": 0}, "on_each_pair's_order": {"agree": 24, "disagree": 2, "too_close_to_tell": 2}, "mean_difference": -0.366, "mean_absolute_difference_as_percent_of_the_mean_size": 23.2, "mean_absolute_difference_in_changes_between_members_as_percent_of_their_mean_size": 34.0}, "rev-vdW-DF2 against r²SCAN+rVV10": {"on_each_member's_sign": {"agree": 8, "disagree": 0}, "on_each_pair's_order": {"agree": 22, "disagree": 4, "too_close_to_tell": 2}, "mean_difference": 0.381, "mean_absolute_difference_as_percent_of_the_mean_size": 24.6, "mean_absolute_difference_in_changes_between_members_as_percent_of_their_mean_size": 40.6}, "ωB97M-V against r²SCAN+rVV10": {"on_each_member's_sign": {"agree": 8, "disagree": 0}, "on_each_pair's_order": {"agree": 23, "disagree": 2, "too_close_to_tell": 3}, "mean_difference": -0.251, "mean_absolute_difference_as_percent_of_the_mean_size": 16.2, "mean_absolute_difference_in_changes_between_members_as_percent_of_their_mean_size": 27.7}, "RPBE against r²SCAN+rVV10": {"on_each_member's_sign": {"agree": 8, "disagree": 0}, "on_each_pair's_order": {"agree": 21, "disagree": 5, "too_close_to_tell": 2}, "mean_difference": -0.302, "mean_absolute_difference_as_percent_of_the_mean_size": 19.2, "mean_absolute_difference_in_changes_between_members_as_percent_of_their_mean_size": 56.0}}}, {"quantity": "the saddle's energy from the gas, in eV", "methods_and_checks": ["Plane-wave PAW DFT on slabs in the DFT code, with no zero-point terms. A learned potential proposed the structures, r²SCAN+rVV10 converged them, and any other method is a single point on those. This sort of step missed our check against measurements. Against 4 measured apparent activation energies, of silanes with silica's OH and of water with Al–CH₃, with zero-point terms added, r²SCAN+rVV10 was off by 0.27 eV on average (31% of their mean size), and too low in 2. On the same structures the error was 0.26 eV (30%) in HSE06-D3(BJ), 0.28 eV (33%) in rev-vdW-DF2, 0.48 eV (56%) in RPBE. Of 5 differences over 0.3 eV between those cases, r²SCAN+rVV10 had the right sign in 3, and was off by 0.45 eV (55%) on average. One reference was measured in supercritical CO₂, and one is our slope through two measured rates. No barrier of a metal precursor, or on a nitride, was checked. As a rough test of energies, one molecule's ligand exchanges in r²SCAN+rVV10 released this share of a whole cycle's measured heat, which includes the film's condensation: 72% for Al₂O₃. RPBE has no dispersion term, so can put a state that dispersion binds, as it does a large adsorbed molecule, far too high. The methods' agreement is therefore also counted without it."], "members": [{"member": "HCOOH", "note": "Its own record lists a doubt. ", "r²SCAN+rVV10": -0.11, "HSE06-D3(BJ)": 0.04, "rev-vdW-DF2": -0.12, "RPBE": 0.37, "ωB97M-V": 0.23}, {"member": "H₂", "note": "Its own record lists a doubt. ", "r²SCAN+rVV10": 0.51, "HSE06-D3(BJ)": 1.15, "rev-vdW-DF2": -0.03, "RPBE": 0.39, "ωB97M-V": 1.26}, {"member": "H₂O", "note": "Its own record lists a doubt. Its path was built on a form of the surface that lies above the prepared one, by 0.20 eV in r²SCAN+rVV10.", "r²SCAN+rVV10": 0.28, "HSE06-D3(BJ)": 0.36, "rev-vdW-DF2": 0.39, "RPBE": 0.73, "ωB97M-V": 0.54}, {"member": "H₂O₂", "note": "Its own record lists a doubt. Its path was built on a form of the surface that lies above the prepared one, by 0.20 eV in r²SCAN+rVV10.", "r²SCAN+rVV10": -0.1, "HSE06-D3(BJ)": 0.13, "rev-vdW-DF2": 0.01, "RPBE": 0.54, "ωB97M-V": 0.24}, {"member": "H₂S", "note": "Its own record lists a doubt. ", "r²SCAN+rVV10": -0.23, "HSE06-D3(BJ)": 0.55, "rev-vdW-DF2": -0.84, "RPBE": -0.08, "ωB97M-V": 0.79}, {"member": "MeOH", "note": "Its own record lists a doubt. Its path was built on a form of the surface that lies above the prepared one, by 0.20 eV in r²SCAN+rVV10.", "r²SCAN+rVV10": 0.02, "HSE06-D3(BJ)": 0.13, "rev-vdW-DF2": 0.17, "RPBE": 0.85, "ωB97M-V": 0.25}, {"member": "NH₃", "note": "Its own record lists a doubt. ", "r²SCAN+rVV10": 0.45, "HSE06-D3(BJ)": 1.1, "rev-vdW-DF2": -0.01, "RPBE": 0.81, "ωB97M-V": 1.17}, {"member": "N₂H₄", "note": "Its own record lists a doubt. ", "r²SCAN+rVV10": 0.08, "HSE06-D3(BJ)": 1.05, "rev-vdW-DF2": -0.57, "RPBE": 0.4, "ωB97M-V": 1.27}, {"member": "iPrOH", "note": "Its own record lists a doubt. Its path was built on a form of the surface that lies above the prepared one, by 0.20 eV in r²SCAN+rVV10.", "r²SCAN+rVV10": 0.04, "HSE06-D3(BJ)": 0.12, "rev-vdW-DF2": 0.16, "RPBE": 1.07, "ωB97M-V": 0.26}], "agreement": {"margin": 0.03, "all methods but RPBE": {"on_each_member's_sign": {"agree": 2, "disagree": 4, "too_close_to_tell": 3}, "on_each_pair's_order": {"agree": 9, "disagree": 18, "too_close_to_tell": 9}}, "all methods": {"on_each_member's_sign": {"agree": 2, "disagree": 4, "too_close_to_tell": 3}, "on_each_pair's_order": {"agree": 6, "disagree": 21, "too_close_to_tell": 9}}, "HSE06-D3(BJ) against r²SCAN+rVV10": {"on_each_member's_sign": {"agree": 5, "disagree": 3, "too_close_to_tell": 1}, "on_each_pair's_order": {"agree": 26, "disagree": 6, "too_close_to_tell": 4}, "mean_difference": 0.41, "mean_absolute_difference_as_percent_of_the_mean_size": 202.7, "mean_absolute_difference_in_changes_between_members_as_percent_of_their_mean_size": 132.4}, "rev-vdW-DF2 against r²SCAN+rVV10": {"on_each_member's_sign": {"agree": 4, "disagree": 1, "too_close_to_tell": 4}, "on_each_pair's_order": {"agree": 21, "disagree": 11, "too_close_to_tell": 4}, "mean_difference": -0.198, "mean_absolute_difference_as_percent_of_the_mean_size": 151.6, "mean_absolute_difference_in_changes_between_members_as_percent_of_their_mean_size": 133.0}, "ωB97M-V against r²SCAN+rVV10": {"on_each_member's_sign": {"agree": 5, "disagree": 3, "too_close_to_tell": 1}, "on_each_pair's_order": {"agree": 22, "disagree": 7, "too_close_to_tell": 7}, "mean_difference": 0.563, "mean_absolute_difference_as_percent_of_the_mean_size": 278.6, "mean_absolute_difference_in_changes_between_members_as_percent_of_their_mean_size": 139.4}, "RPBE against r²SCAN+rVV10": {"on_each_member's_sign": {"agree": 6, "disagree": 2, "too_close_to_tell": 1}, "on_each_pair's_order": {"agree": 19, "disagree": 12, "too_close_to_tell": 5}, "mean_difference": 0.46, "mean_absolute_difference_as_percent_of_the_mean_size": 240.7, "mean_absolute_difference_in_changes_between_members_as_percent_of_their_mean_size": 135.5}}}, {"quantity": "the adsorption energy, in eV", "methods_and_checks": ["Plane-wave PAW DFT on slabs in the DFT code, with no zero-point terms. A learned potential proposed the structures, r²SCAN+rVV10 converged them, and any other method is a single point on those. This sort of step missed our check against measurements. Against 4 measured apparent activation energies, of silanes with silica's OH and of water with Al–CH₃, with zero-point terms added, r²SCAN+rVV10 was off by 0.27 eV on average (31% of their mean size), and too low in 2. On the same structures the error was 0.26 eV (30%) in HSE06-D3(BJ), 0.28 eV (33%) in rev-vdW-DF2, 0.48 eV (56%) in RPBE. Of 5 differences over 0.3 eV between those cases, r²SCAN+rVV10 had the right sign in 3, and was off by 0.45 eV (55%) on average. One reference was measured in supercritical CO₂, and one is our slope through two measured rates. No barrier of a metal precursor, or on a nitride, was checked. As a rough test of energies, one molecule's ligand exchanges in r²SCAN+rVV10 released this share of a whole cycle's measured heat, which includes the film's condensation: 72% for Al₂O₃. RPBE has no dispersion term, so can put a state that dispersion binds, as it does a large adsorbed molecule, far too high. The methods' agreement is therefore also counted without it."], "members": [{"member": "HCOOH", "note": "Its own record lists a doubt. ", "HSE06-D3(BJ)": -0.39, "rev-vdW-DF2": -1.31, "RPBE": -0.49, "ωB97M-V": -0.48}, {"member": "H₂", "note": "Its own record lists a doubt. ", "r²SCAN+rVV10": -0.22, "HSE06-D3(BJ)": 0.27, "rev-vdW-DF2": -0.71, "RPBE": -0.33, "ωB97M-V": 0.29}, {"member": "H₂O", "note": "Its own record lists a doubt. Its path was built on a form of the surface that lies above the prepared one, by 0.20 eV in r²SCAN+rVV10.", "r²SCAN+rVV10": -0.89, "HSE06-D3(BJ)": -0.5, "rev-vdW-DF2": -1.3, "RPBE": -0.6, "ωB97M-V": -0.57}, {"member": "H₂O₂", "note": "Its own record lists a doubt. Its path was built on a form of the surface that lies above the prepared one, by 0.20 eV in r²SCAN+rVV10.", "r²SCAN+rVV10": -1.0, "HSE06-D3(BJ)": -0.5, "rev-vdW-DF2": -1.45, "RPBE": -0.62, "ωB97M-V": -0.57}, {"member": "H₂S", "note": "Its own record lists a doubt. ", "r²SCAN+rVV10": -0.85, "HSE06-D3(BJ)": -0.43, "rev-vdW-DF2": -1.37, "RPBE": -0.66, "ωB97M-V": -0.37}, {"member": "MeOH", "note": "Its own record lists a doubt. Its path was built on a form of the surface that lies above the prepared one, by 0.20 eV in r²SCAN+rVV10.", "r²SCAN+rVV10": -0.98, "HSE06-D3(BJ)": -0.56, "rev-vdW-DF2": -1.44, "RPBE": -0.62, "ωB97M-V": -0.66}, {"member": "NH₃", "note": "Its own record lists a doubt. ", "r²SCAN+rVV10": -1.22, "HSE06-D3(BJ)": -0.83, "rev-vdW-DF2": -1.7, "RPBE": -1.03, "ωB97M-V": -0.87}, {"member": "N₂H₄", "note": "Its own record lists a doubt. ", "r²SCAN+rVV10": -1.46, "HSE06-D3(BJ)": -1.01, "rev-vdW-DF2": -1.91, "RPBE": -1.03, "ωB97M-V": -1.04}, {"member": "iPrOH", "note": "Its own record lists a doubt. Its path was built on a form of the surface that lies above the prepared one, by 0.20 eV in r²SCAN+rVV10. The program warned of one of its states in rev-vdW-DF2.", "r²SCAN+rVV10": -1.02, "HSE06-D3(BJ)": -0.98, "rev-vdW-DF2": -0.99, "RPBE": -0.36, "ωB97M-V": -0.98}]}, {"quantity": "the reaction energy, in eV", "methods_and_checks": ["Plane-wave PAW DFT on slabs in the DFT code, with no zero-point terms. A learned potential proposed the structures, r²SCAN+rVV10 converged them, and any other method is a single point on those. This sort of step missed our check against measurements. Against 4 measured apparent activation energies, of silanes with silica's OH and of water with Al–CH₃, with zero-point terms added, r²SCAN+rVV10 was off by 0.27 eV on average (31% of their mean size), and too low in 2. On the same structures the error was 0.26 eV (30%) in HSE06-D3(BJ), 0.28 eV (33%) in rev-vdW-DF2, 0.48 eV (56%) in RPBE. Of 5 differences over 0.3 eV between those cases, r²SCAN+rVV10 had the right sign in 3, and was off by 0.45 eV (55%) on average. One reference was measured in supercritical CO₂, and one is our slope through two measured rates. No barrier of a metal precursor, or on a nitride, was checked. As a rough test of energies, one molecule's ligand exchanges in r²SCAN+rVV10 released this share of a whole cycle's measured heat, which includes the film's condensation: 72% for Al₂O₃. RPBE has no dispersion term, so can put a state that dispersion binds, as it does a large adsorbed molecule, far too high. The methods' agreement is therefore also counted without it."], "members": [{"member": "HCOOH", "note": "Its own record lists a doubt. ", "r²SCAN+rVV10": 0.02, "HSE06-D3(BJ)": -0.08, "rev-vdW-DF2": 0.15, "RPBE": -0.05, "ωB97M-V": -0.11}, {"member": "H₂", "note": "Its own record lists a doubt. ", "r²SCAN+rVV10": 1.48, "HSE06-D3(BJ)": 1.31, "rev-vdW-DF2": 1.52, "RPBE": 1.03, "ωB97M-V": 1.33}, {"member": "H₂O", "note": "Its own record lists a doubt. Its path was built on a form of the surface that lies above the prepared one, by 0.20 eV in r²SCAN+rVV10.", "r²SCAN+rVV10": 0.59, "HSE06-D3(BJ)": 0.54, "rev-vdW-DF2": 0.61, "RPBE": 0.45, "ωB97M-V": 0.58}, {"member": "H₂O₂", "note": "Its own record lists a doubt. Its path was built on a form of the surface that lies above the prepared one, by 0.20 eV in r²SCAN+rVV10.", "r²SCAN+rVV10": 0.34, "HSE06-D3(BJ)": 0.48, "rev-vdW-DF2": 0.32, "RPBE": 0.3, "ωB97M-V": 0.45}, {"member": "H₂S", "note": "Its own record lists a doubt. ", "r²SCAN+rVV10": 0.24, "HSE06-D3(BJ)": 0.14, "rev-vdW-DF2": 0.25, "RPBE": 0.01, "ωB97M-V": 0.27}, {"member": "MeOH", "note": "Its own record lists a doubt. Its path was built on a form of the surface that lies above the prepared one, by 0.20 eV in r²SCAN+rVV10.", "r²SCAN+rVV10": 0.51, "HSE06-D3(BJ)": 0.48, "rev-vdW-DF2": 0.44, "RPBE": 0.35, "ωB97M-V": 0.52}, {"member": "NH₃", "note": "Its own record lists a doubt. ", "HSE06-D3(BJ)": 0.83, "rev-vdW-DF2": 0.85, "RPBE": 0.69, "ωB97M-V": 0.89}, {"member": "N₂H₄", "note": "Its own record lists a doubt. ", "r²SCAN+rVV10": 0.54, "HSE06-D3(BJ)": 0.58, "rev-vdW-DF2": 0.54, "RPBE": 0.51, "ωB97M-V": 0.64}, {"member": "iPrOH", "note": "Its own record lists a doubt. Its path was built on a form of the surface that lies above the prepared one, by 0.20 eV in r²SCAN+rVV10.", "r²SCAN+rVV10": 0.45, "HSE06-D3(BJ)": 0.45, "rev-vdW-DF2": 0.45, "RPBE": 0.43, "ωB97M-V": 0.51}]}]}